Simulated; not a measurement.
{"formula": "Bi2SiO5", "space_group": "Cmc2_1", "property": "point defect", "of": {"defect": "As on Si's site"}, "method": {"name": "HSE06 supercell at one k-point, with the atoms held where r²SCAN left them after a search in PBEsol, and corrected for its size", "program": "VASP 6.6.1, with our DFT code for the band gap and the permittivities, and pydefect 0.10.1 for the correction", "known_error": "Twenty donors' levels were 0.13 eV from measured ones on average, but the eight deeper than 0.1 eV were 0.3 off and the worst 1.2."}, "notes": ["Charges from +1 to −1 were calculated, in a supercell of 64 atoms whose images lie 9.7 Å apart. There, at one mean-value k-point, away from Γ, VASP relaxed ten defect structures with PBEsol, and then, with r²SCAN, the best at each charge that the defect held. A relaxation stops, often at its first step in the second functional, once it is predicted to gain under 4 meV more in the first or 8 meV in the second, and that gain is counted. One that runs out of steps may have up to 50 meV left. The size correction (after Kumagai and Oba) uses a static permittivity of 16 to 46 by axis.", "Only the nearest neighbours are listed, so longer bonds may be left out.", "In such a compound of Bi, HSE06's gap may be too wide as well as too narrow, and the levels' depths err with it.", "The remaining notes are on the crystal's structure and ground state.", "With spin–orbit coupling a gap in r²SCAN is usually too narrow, so it needn't be nearer the real one than the gap without."], "structure": {"cell": {"a": 15.236, "b": 5.49, "c": 5.34}, "sites": [["Bi", "8b", 0.1654, 0.2186, 0], ["Si", "4a", 0, 0.3223, 0.4382], ["O", "4a", 0, 0.4777, 0.7036], ["O", "8b", 0.0909, 0.1741, 0.4179], ["O", "8b", 0.2512, 0.4864, 0.2248]], "relaxed_in": "r²SCAN", "starting_structure": "a calculated one from the Materials Project"}, "values": {"host_band_gap_eV": 4.02, "stable_charges": [1, -1], "transition_levels": [{"charges": "+1/-1", "above_valence_band_eV": 2.54, "below_conduction_band_eV": 1.48}]}, "ground_state": {"method": "r²SCAN", "program": "our DFT code", "energy_above_hull_meV_per_atom": 11, "magnetic_order": "none"}, "notes_on_the_results": {"notes": ["VASP then ran HSE06 on three of the defect's structures and on the perfect cell, with the atoms held. Those are the states that were stable in r²SCAN or might become so, and the hybrid hasn't tested any other charge. The valence-band top is the perfect cell's highest level, moved by r²SCAN's step from its k-point to the true top, and the gap of 4.0 eV is HSE06's by our DFT code. These values leave out spin–orbit coupling, which narrows the ground state's gap by 0.35 eV.", "As the Fermi level rises through the gap, the defect's charge goes from +1 to −1. (+1/−1) lies 2.54 eV above the valence-band top and 1.48 eV below the conduction-band bottom. It takes more than one electron at once (negative U), and there the charge 0 lies 0.75 eV higher.", "Counting from the valence-band top, the study from r²SCAN's energies, in the same gap, has (+1/−1) at 2.43 eV.", "At a charge of +1, it has 4 O at 1.66 to 1.73 Å, where Si had 4 O at 1.61 to 1.67 Å. At a charge of −1, it has 3 O at 1.75 to 1.86 Å, where Si had 4 O at 1.61 to 1.67 Å, and lies 1.0 Å off the site, and 2 O atoms have moved 0.9 to 1.1 Å off their sites.", "The remaining notes are on the crystal's structure and ground state.", "Without spin–orbit coupling, a wide gap in r²SCAN of an oxide of Bi is typically within about 10% of the measured edge of absorption."]}, "run_times": {"this_property": ["Our DFT code, HSE06 single point (16 atoms, 24 k-points): 20 s on 16 vCPUs (AMD EPYC).", "Our DFT code, r²SCAN single point with band energies (16 atoms, 100 k-points, bands at 4 k-points): 19 s on 4 vCPUs (AMD EPYC).", "Our DFT code, r²SCAN DFPT Γ-point phonons, permittivity and Born charges with their ground state (16 atoms, 36 k-points, 36-point k-mesh for the density and further k-points of its own for the field's response): 72 s on 4 vCPUs (AMD EPYC 9R05).", "Our DFT code, r²SCAN DFPT Γ-point phonons with their ground state (16 atoms, 200 k-points): 54 s on 16 vCPUs (AMD EPYC).", "pydefect, finite-size charge corrections, 11 runs: 2 to 3 s each on 4 vCPUs, summing to 27 s.", "Its runs, timed or not, include those on the perfect crystal, and the semilocal search for the defect's structures."]}}